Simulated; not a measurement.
{"formula": "Nb2Ru3Pt3", "space_group": "Pmmm", "property": "Mössbauer parameters", "of": {"nucleus": "99Ru"}, "method": {"name": "r²SCAN", "program": "dft", "known_error": "In our tests its isomer shifts missed 11 measured ones by 0.06 mm/s on average, of a range of 1.9."}, "notes": ["The parameters are for atoms at rest. Velocities are for the γ ray of 89.4 keV. The coupling is eQVzz, for the excited level's tabulated quadrupole moment Q of +231 mb (Stone, IAEA, INDC(NDS)-0833, 2021). A site's number counts its element's sites in the structure's order.", "The isomer shift is against Ru metal, from the density at the nucleus by a straight line that is fitted to the measured shifts of 11 sites. Four of those are complex ions, which we calculated in salts of our own choice. We haven't compared this nucleus's calculated couplings with measured ones.", "Spin–orbit coupling is left out, which can move the gradients at and beside Pt. In our tests it moved some heavy elements' by next to nothing, and Bi's in Bi₂Se₃ by over half."], "structure": {"cell": {"a": 3.904, "b": 3.987, "c": 7.674}, "sites": [["Nb", "2q", 0, 0, 0.2426], ["Ru", "1b", 0.5, 0, 0], ["Ru", "1d", 0.5, 0, 0.5], ["Ru", "1e", 0, 0.5, 0], ["Pt", "1g", 0, 0.5, 0.5], ["Pt", "2t", 0.5, 0.5, 0.249]], "relaxed_in": "r²SCAN", "starting_structure": "a calculated one from the Alexandria database"}, "values": {"sites": {"Ru1": {"isomer_shift_mm_per_s": -0.1, "quadrupole_coupling_mm_per_s": -0.21, "Vzz_1e21_V_per_m2": -2.7, "asymmetry": 0.17, "Vzz_axis": "along b"}, "Ru2": {"isomer_shift_mm_per_s": -0.27, "quadrupole_coupling_mm_per_s": -0.21, "Vzz_1e21_V_per_m2": -2.74, "asymmetry": 0.02, "Vzz_axis": "along b"}, "Ru3": {"isomer_shift_mm_per_s": -0.11, "quadrupole_coupling_mm_per_s": -0.14, "Vzz_1e21_V_per_m2": -1.85, "asymmetry": 0.38, "Vzz_axis": "along a"}}, "mean_isomer_shift_mm_per_s": -0.16}, "ground_state": {"method": "r²SCAN", "program": "dft", "energy_above_hull_meV_per_atom": 0, "magnetic_order": "none"}, "notes_on_the_results": {"notes": ["By Löwdin's projections, Ru1's d orbitals hold 7.29 electrons, and dxy + dx²−y² − (dxz + dyz)/2 − dz² is +0.03, with z along the axis of Vzz; Ru2's d orbitals hold 7.36 electrons, and dxy + dx²−y² − (dxz + dyz)/2 − dz² is +0.06, with z along the axis of Vzz; Ru3's d orbitals hold 7.28 electrons, and dxy + dx²−y² − (dxz + dyz)/2 − dz² is +0.04, with z along the axis of Vzz. These counts move charge from anions to cations, so they compare only between sites with like neighbours, and to about 0.03 electron. A positive imbalance makes Vzz more positive, but uneven p orbitals, which aren't counted, often outweigh it."]}, "run_times": {"this_property": ["r²SCAN single point with electric field gradients, 2 runs (8 atoms): 13 s (1,568 k-points) and 28 s (3,328 k-points) on 16 vCPUs (AMD EPYC).", "r²SCAN single point (8 atoms, 800 k-points): 41 s on 4 vCPUs (AMD EPYC).", "Together these used 14 vCPU-minutes."]}}